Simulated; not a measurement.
{"formula": "CuNiP2O7", "space_group": "C2", "property": "dielectric response", "method": {"name": "r²SCAN+U (U = 2.4 eV on Ni) finite displacements for the vibrations and the Born charges, by forces and Berry phases, and HSE06 perturbation theory for the electronic permittivity, at 0 K, in its magnetic order", "program": "dft", "known_error": "In our tests of this method on magnetic insulators in which HSE06 gave a value, most of them with a U, the electronic permittivity was typically 5% from the measured one (12 crystals, whose mean errors reached 10%), and the static one typically 7% (15, many measured at room temperature, whose mean errors reached 21%)."}, "notes": ["Perturbation theory here doesn't take r²SCAN with spin, so the electronic permittivity is HSE06's, on the same structure.", "The indices and the reflectance, at normal incidence, hold well below the gap and above the vibrations, and the polarisability is by Clausius and Mossotti's relation. A single permittivity is a mean over directions, and the single index and the reflectance follow from the mean electronic permittivity. The principal indices are listed lowest first, and the birefringence is their spread.", "Tensors have x along a and y in the plane of a and b, and a Born tensor is that of the atom at its site's listed position, with a row for each direction of the field. An element's sites are numbered in the structure's order.", "The listed frequencies are harmonic, at Γ and transverse, with each degenerate set given once. Stability away from Γ wasn't calculated.", "The static permittivity is for a cell that keeps its shape, so it leaves out any part from a piezoelectric strain.", "The remaining notes are on the crystal's structure and ground state.", "r²SCAN binds monovalent Cu in oxides too weakly against divalent Cu and the metal, by about 0.1 eV for each Cu atom in our test against measurement. So it makes Cu₂O unstable against CuO and Cu, though the real one is stable.", "r²SCAN+U can choose the wrong magnetic order, or give one to a crystal that really has none."], "caution": "Some of these results are doubtful; see the notes after them.", "values": {"static_permittivity": 11.5, "electronic_permittivity": 3.17, "ionic_permittivity": 8.32, "refractive_index": 1.78, "principal_refractive_indices": [1.731, 1.803, 1.807], "birefringence": 0.076, "reflectance_below_the_gap": 0.079, "electronic_polarisability_Å3_per_formula_unit": 11.7, "static_permittivity_tensor": [[14.0, 0, -6.8], [0, 6.44, 0], [-6.8, 0, 14.0]], "electronic_permittivity_tensor": [[3.08, 0, 0.12], [0, 3.27, 0], [0.12, 0, 3.16]], "born_charges_e": [{"site": "Cu", "mean": 2.3, "tensor": [[2.15, 0, 0.23], [0, 2.45, 0], [0.34, 0, 2.31]]}, {"site": "Ni", "mean": 2.3, "tensor": [[2.35, 0, 0], [0, 2.53, 0], [0.02, 0, 2.03]]}, {"site": "P", "mean": 4.06, "tensor": [[3.96, -0.52, 0.21], [-0.06, 3.86, -0.45], [-0.03, -0.05, 4.35]]}, {"site": "O1", "mean": -2.01, "tensor": [[-3.65, 0, 0.75], [0, -1.08, 0], [0.7, 0, -1.31]]}, {"site": "O2", "mean": -1.85, "tensor": [[-1.51, -0.07, -0.73], [-0.14, -1.51, -0.32], [-0.69, -0.19, -2.53]]}, {"site": "O3", "mean": -1.71, "tensor": [[-1.33, 0.03, -0.01], [-0.07, -2.17, -0.57], [0.03, -0.76, -1.62]]}, {"site": "O4", "mean": -1.79, "tensor": [[-1.55, 0.13, 0.04], [0.01, -2.13, 0.88], [0.16, 0.88, -1.7]]}], "infrared_active_frequencies_cm-1": [64, 125, 125, 153, 173, 201, 208, 219, 298, 303, 350, 371, 387, 388, 413, 416, 493, 512, 516, 524, 580, 590, 724, 922, 1000, 1013, 1043, 1098, 1169, 1169], "permittivity_that_each_adds": [3.9, 0.1, 0.87, 0.48, 0.15, 0.18, 0.04, 0.11, 0.56, 0.09, 0.0, 0.0, 0.03, 0.15, 0.04, 0.08, 0.01, 0.2, 0.28, 0.0, 0.09, 0.1, 0.02, 0.12, 0.11, 0.32, 0.01, 0.09, 0.04, 0.13], "other_optical_frequencies_cm-1": [], "highest_polar_longitudinal_frequency_cm-1": 1259}, "structure": {"cell": {"a": 6.587, "b": 8.198, "c": 4.51, "beta": 106.11}, "sites": [["Cu", "2a", 0, 0, 0], ["Ni", "2a", 0, 0.3746, 0], ["P", "4c", 0.2084, 0.6991, 0.4077], ["O", "2b", 0, 0.7418, 0.5], ["O", "4c", 0.1206, 0.1875, 0.282], ["O", "4c", 0.1941, 0.5412, 0.2371], ["O", "4c", 0.2314, 0.848, 0.2118]], "relaxed_in": "r²SCAN+U (U = 2.4 eV on Ni)", "starting_structure": "a calculated one from the Open Quantum Materials Database"}, "ground_state": {"method": "r²SCAN+U", "program": "dft", "energy_above_hull_meV_per_atom": 19, "magnetic_order": "antiferromagnetic"}, "notes_on_the_results": {"notes": ["Of the 8.32 that the ions add to the mean permittivity, 3.90 comes from the vibration at 64 cm⁻¹ (kinetic energy 66% Cu and 26% O) and 0.87 from that at 125 cm⁻¹ (71% Ni and 18% O). The polar vibrations' mean frequency, weighted by what each adds and taken over inverse squares, is 89 cm⁻¹.", "The lowest optical vibration's kinetic energy is 66% Cu and 26% O, and the highest one's 66% O and 34% P.", "Where the gap without exact exchange is narrow or closed, as it is here, HSE06's electronic permittivity can be far off.", "For comparison, the crystal was relaxed again and calculated wholly in PBEsol, with a U of 7 eV on Cu and 6.2 eV on Ni. Its volume there is the same. Its gap on the k-mesh is then 1.68 eV. That gives a mean electronic permittivity of 3.77 and a static one of 15.4, with the lowest vibration at 48 cm⁻¹. That relaxation, and any run in PBEsol with phonons or Berry phases, count in this record's times, but not in its values.", "The remaining notes are on the crystal's structure and ground state.", "The crystal lies 19 meV per atom above another structure of this formula, one built by analogy with a form of CuZnP₂O₇, in space group P-1.", "The crystal has moments on Cu, which has no U, and in our tests on such compounds the gap in r²SCAN+U was typically a third of HSE06's."]}, "run_times": {"this_property": ["r²SCAN+U finite-difference Γ-point phonons with their ground state, 2 runs (22 atoms, spin-polarised): 6.9 min (96 k-points) and 58 min (384 k-points) on 16 vCPUs.", "r²SCAN+U single point with Berry-phase polarisation, 37 runs (22 atoms, 196 k-points, spin-polarised): 26 s to 3.9 min each on 16 vCPUs, summing to 43 min.", "HSE06 single point (22 atoms, 45 k-points, spin-polarised): 54 s on 16 vCPUs (AMD EPYC).", "HSE06 DFPT permittivity and Born charges with their ground state (22 atoms, 45 k-points, further k-points of its own for the field's response, spin-polarised): 9.1 min on 32 vCPUs (Intel Xeon).", "PBEsol+U single point, 4 runs (22 atoms, spin-polarised): from 11 s (24 k-points, light settings) to 20 s (45 k-points) on 4 vCPUs (AMD EPYC), summing to 59 s.", "PBEsol+U single point (22 atoms, 180 k-points, spin-polarised): 17 s on 16 vCPUs (AMD EPYC).", "PBEsol+U search for the lowest filling of the orbitals, 2 runs (22 atoms, 12 k-points, spin-polarised, light settings): 8 to 26 s each on 4 vCPUs (AMD EPYC).", "PBEsol+U relaxation (22 atoms, 45 k-points, spin-polarised, 7 steps): 19 s on 16 vCPUs (AMD EPYC).", "PBEsol+U single point with band energies, 3 runs (22 atoms, 180 k-points, spin-polarised): from 20 s (bands at 35 k-points) to 31 s (bands at 90 k-points) on 16 vCPUs (AMD EPYC), summing to 72 s.", "PBEsol+U DFPT Γ-point phonons, permittivity and Born charges with their ground state (22 atoms, 75 k-points, further k-points of its own for the field's response, spin-polarised): 3.1 min on 16 vCPUs (Intel Xeon).", "PBEsol+U DFPT Γ-point phonons with their ground state (22 atoms, 294 k-points, spin-polarised): 6.0 min on 16 vCPUs (AMD EPYC).", "Together these used 37 vCPU-hours."]}}